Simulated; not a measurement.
{"material": "amorphous SiO₂/largely crystalline HfO₂ with an oxide layer of 75% Ba and 25% Sc", "family": "dipole layers between amorphous silica and largely crystalline hafnia", "design": {"dopant": "Ba", "codopant": "Sc", "share": 25}, "added_cations_1e14_per_cm2": {"Ba": 5.44, "Sc": 1.81}, "method": "Learned potentials made this structure. NEP89 quenched the two films, and PET-MAD relaxed them, and then, with every mass set to 25 u, melted the middle of the stack at 5000 K, held it at 3200 K for 4.5 ps, cooled it to 1400 K in 9 ps and then to 100 K, and relaxed it. r²SCAN at 500 eV (PAW, Γ point, dipole correction) then relaxed it for up to 12 steps, towards 0.12 eV/Å. Atoms tagged 0 stayed where the potentials put them, and those tagged 2 moved as one body. The undoped stacks' and crystalline oxides' values were calculated beforehand in the DFT code, with the same PAW files. A threshold shift is the vacuum step of a blank, which is the same stack with a layer of HfO₂, less this stack's.", "check_against_measurements": "This method missed its check: for six elements, differences between mean shifts were 0.32 V off, where 0.25 was allowed and predicting no change gives 0.44. That supports a large change's direction, and not its size. The other quantities are unchecked. No measured shift was compared for Ba. Measured with Sc alone, in other stacks: −0.05 V for a whole film of its oxide, with fixed charge taken out (Adachi et al., ECS Transactions 11(4), 157, 2007).", "limits": "There is no silicon channel, gate metal or fixed charge, and the layer was put at the interface by hand. The potentials have no explicit long-range electrostatics. PET-MAD's energies favour large dipoles more than r²SCAN's do, so it probably exaggerates differences between layers. The slab's free faces can set its gap. The melt's height is fixed by an assumed volume for each oxide, which the added thickness mostly repeats.", "note": "This is one small glass. Its step scatters from glass to glass by 0.6 to 1.2 V, depending on the layer, so only the mean of many is a prediction. A state's shares are as the DFT code divides it among the atoms, and another division would give other shares.", "zero_of_the_shifts": "The blank only adds HfO₂ to HfO₂, which should shift nothing, yet its vacuum step lies 0.26 ± 0.05 V from that of the stack with no layer, for an unknown cause. So the zero of these shifts is unsure by about that much, and those from the blank were mostly more negative than the measured ones.", "threshold_shift_of_all_cells_V": {"mean": -1.13, "standard_error": 0.088, "cells": 126, "mean_from_the_stack_with_no_layer": -0.873}, "r2SCAN": {"vacuum_step_hafnia_less_silica_eV": -0.683, "slab_gap_eV": 3.377, "highest_filled_state_shares": {"O": 0.93, "Si": 0.02, "Hf": 0.0, "Ba": 0.02, "Sc": 0.03}, "lowest_empty_state_shares": {"O": 0.39, "Si": 0.0, "Hf": 0.6, "Ba": 0.0, "Sc": 0.01}, "threshold_shift_V": -0.607, "largest_force_left_eV_per_angstrom": 0.096, "dopants": {"Ba": {"effective_coordination_number": 4.69, "oxygen_bond_angstrom": 2.664, "share_of_its_oxygens_on_Si": 0.73, "share_of_its_oxygens_on_Hf": 0.41}, "Sc": {"effective_coordination_number": 5.06, "oxygen_bond_angstrom": 2.101, "share_of_its_oxygens_on_Si": 0.1, "share_of_its_oxygens_on_Hf": 0.9}}, "Si_O_Si_bridges": 41, "oxygens_on_one_Si": 14, "O_O_bonds": 0}, "structure_from_the_learned_potentials": {"cell_angstrom": [10.5, 10.5, 29.0], "elements": "O O O Si O Si Si Si Si O O O Si O O Si O O Si O Si O O Si O Si O Si O Si O O O O O Si O O Si O Si O O O O O O Si O O O O O O O Si O Si Si Si Si O Si O O O O O Si O O O O Hf O Hf Hf O O O O O O O O O Hf Hf O O O Hf O Hf O O O O Hf O Hf O O O Hf O Hf Hf O O O O Hf Hf Hf O Hf Hf O Hf O O O Hf Hf Hf O O O Hf O Hf O O O O O O O O Hf O O O Ba Sc O O O O Ba Ba O O Ba O Ba O O Ba Sc", "tags": "10100111100101111100001100001000111111010101001000010001111010110101010022122122122221112121112222212211211121221221111211112212122111212111122211111111111111111", "positions_angstrom": [[0.701, 4.029, 10.149], [8.64, 5.703, 7.392], [1.928, 9.688, 8.902], [5.654, 4.928, 6.582], [6.681, 10.021, 8.692], [5.346, 0.295, 8.359], [9.918, 0.648, 14.102], [0.584, 4.323, 11.791], [1.708, 4.858, 9.173], [6.353, 4.644, 8.029], [8.553, 8.902, 7.274], [1.532, 3.432, 12.724], [1.719, 0.686, 8.373], [4.986, 4.86, 12.599], [5.517, 8.583, 11.79], [8.803, 0.462, 11.063], [4.718, 0.834, 9.707], [8.833, 10.293, 14.944], [2.967, 1.622, 5.804], [2.766, 3.223, 5.493], [8.082, 9.222, 8.771], [2.188, 3.916, 7.862], [7.552, 8.09, 9.875], [3.524, 1.324, 10.647], [8.873, 7.211, 5.245], [7.969, 4.474, 8.239], [9.904, 9.843, 5.233], [2.728, 4.519, 6.447], [8.651, 1.956, 10.508], [0.227, 0.651, 5.774], [0.451, 7.987, 6.615], [4.494, 1.259, 5.311], [9.418, 3.984, 12.076], [9.212, 10.054, 9.712], [8.145, 4.454, 9.818], [3.25, 8.827, 8.606], [2.117, 1.495, 9.794], [6.807, 3.284, 11.758], [8.563, 2.838, 5.851], [4.112, 2.617, 11.416], [8.208, 5.837, 5.821], [3.43, 0.049, 11.709], [2.876, 1.287, 7.398], [5.202, 2.436, 13.776], [8.455, 3.114, 7.465], [5.592, 3.574, 5.717], [9.765, 0.508, 12.417], [9.53, 8.482, 6.061], [0.432, 0.506, 7.39], [6.58, 5.996, 5.774], [1.726, 0.815, 5.112], [3.838, 8.407, 10.039], [4.114, 5.325, 6.708], [0.811, 6.047, 8.401], [7.326, 1.817, 5.436], [7.117, 8.639, 11.445], [5.155, 6.782, 15.428], [3.911, 8.943, 11.61], [5.292, 6.199, 16.894], [1.43, 6.865, 7.149], [5.278, 3.291, 12.433], [1.761, 5.754, 5.998], [8.282, 3.422, 11.097], [0.88, 5.867, 12.039], [8.563, 4.352, 5.166], [7.944, 7.721, 12.417], [5.712, 1.647, 7.55], [4.371, 9.638, 7.743], [5.797, 2.002, 5.979], [7.438, 10.245, 11.546], [2.737, 7.598, 7.779], [9.898, 2.016, 5.47], [8.146, 2.951, 22.075], [9.619, 9.95, 23.459], [9.099, 7.897, 16.761], [9.621, 2.95, 23.459], [1.782, 8.2, 22.356], [10.213, 2.17, 14.659], [0.415, 4.698, 23.827], [2.895, 6.45, 22.072], [6.71, 2.671, 18.2], [5.616, 6.452, 21.878], [8.474, 1.201, 23.888], [3.223, 4.7, 23.886], [8.143, 6.453, 22.076], [8.83, 1.696, 16.838], [5.446, 2.926, 19.764], [7.98, 8.194, 18.542], [0.414, 8.201, 23.83], [8.854, 6.194, 18.91], [5.615, 9.95, 21.878], [5.5, 9.954, 19.718], [2.999, 8.124, 12.585], [0.067, 6.618, 19.858], [0.368, 2.949, 21.871], [5.663, 1.2, 23.835], [2.897, 2.95, 22.071], [8.474, 8.202, 23.888], [4.369, 2.949, 23.462], [9.318, 9.958, 18.174], [7.032, 1.202, 22.363], [3.222, 1.201, 23.885], [5.948, 4.692, 16.888], [9.479, 8.324, 20.016], [7.034, 4.701, 22.362], [6.75, 4.521, 20.078], [10.297, 9.464, 16.34], [0.227, 9.95, 19.752], [0.366, 9.949, 21.872], [1.191, 6.434, 18.232], [0.366, 6.451, 21.873], [8.475, 4.703, 23.887], [2.343, 4.71, 18.079], [7.03, 8.202, 22.365], [1.784, 4.699, 22.356], [1.589, 1.135, 20.184], [10.134, 3.134, 16.474], [2.894, 0.98, 18.275], [1.267, 2.631, 17.984], [4.366, 9.95, 23.462], [1.526, 8.229, 20.079], [6.806, 10.088, 18.16], [1.256, 4.65, 20.03], [7.561, 4.736, 18.205], [1.783, 1.201, 22.355], [9.62, 6.451, 23.459], [1.292, 4.582, 16.322], [5.664, 4.7, 23.832], [3.658, 1.328, 16.572], [4.367, 6.449, 23.462], [5.618, 2.95, 21.877], [8.131, 1.196, 18.633], [9.551, 1.146, 20.065], [6.756, 8.402, 20.196], [3.222, 8.2, 23.884], [3.871, 9.46, 18.566], [0.414, 1.201, 23.827], [6.772, 1.174, 20.276], [10.076, 6.679, 14.465], [9.248, 3.421, 18.726], [0.289, 2.773, 19.803], [2.894, 9.951, 22.072], [8.143, 9.951, 22.075], [5.662, 8.2, 23.837], [7.481, 6.094, 14.27], [2.449, 8.118, 17.984], [4.331, 1.18, 19.689], [3.014, 5.384, 9.881], [6.533, 6.851, 17.826], [1.327, 10.08, 17.946], [5.214, 5.95, 10.277], [6.2, 1.573, 15.835], [8.929, 4.709, 16.42], [3.788, 3.595, 18.859], [2.893, 5.861, 13.78], [1.282, 8.088, 16.307], [2.612, 1.635, 14.043], [3.757, 6.246, 17.638], [0.751, 10.291, 14.562], [0.18, 8.102, 12.503], [10.456, 6.367, 16.232]]}, "structure_after_r2SCAN": {"cell_angstrom": [10.5, 10.5, 29.0], "elements": "O O O Si O Si Si Si Si O O O Si O O Si O O Si O Si O O Si O Si O Si O Si O O O O O Si O O Si O Si O O O O O O Si O O O O O O O Si O Si Si Si Si O Si O O O O O Si O O O O Hf O Hf Hf O O O O O O O O O Hf Hf O O O Hf O Hf O O O O Hf O Hf O O O Hf O Hf Hf O O O O Hf Hf Hf O Hf Hf O Hf O O O Hf Hf Hf O O O Hf O Hf O O O O O O O O Hf O O O Ba Sc O O O O Ba Ba O O Ba O Ba O O Ba Sc", "tags": "10100111100101111100001100001000111111010101001000010001111010110101010022122122122221112121112222212211211121221221111211112212122111212111122211111111111111111", "positions_angstrom": [[0.65, 3.932, 10.06], [8.64, 5.703, 7.392], [1.963, 9.691, 8.882], [5.654, 4.928, 6.582], [6.681, 10.021, 8.692], [5.344, 0.286, 8.343], [9.831, 0.34, 13.943], [0.519, 4.226, 11.702], [1.676, 4.829, 9.166], [6.353, 4.644, 8.029], [8.553, 8.902, 7.274], [1.476, 3.38, 12.66], [1.719, 0.686, 8.373], [4.917, 4.744, 12.661], [5.452, 8.634, 11.799], [8.809, 0.371, 11.01], [4.668, 0.788, 9.681], [8.696, 9.88, 14.595], [2.967, 1.622, 5.804], [2.766, 3.223, 5.493], [8.082, 9.222, 8.771], [2.188, 3.916, 7.862], [7.517, 8.072, 9.84], [3.48, 1.29, 10.624], [8.873, 7.211, 5.245], [7.969, 4.474, 8.239], [9.904, 9.843, 5.233], [2.728, 4.519, 6.447], [8.549, 1.863, 10.499], [0.227, 0.651, 5.774], [0.451, 7.987, 6.615], [4.494, 1.259, 5.311], [9.384, 3.877, 12.024], [9.233, 10.012, 9.661], [8.114, 4.401, 9.818], [3.278, 8.829, 8.571], [2.072, 1.49, 9.787], [6.751, 3.258, 11.757], [8.563, 2.838, 5.851], [4.073, 2.595, 11.352], [8.208, 5.837, 5.821], [3.362, 0.012, 11.675], [2.876, 1.287, 7.398], [5.134, 2.219, 13.694], [8.455, 3.114, 7.465], [5.592, 3.574, 5.717], [9.861, 0.325, 12.263], [9.53, 8.482, 6.061], [0.432, 0.506, 7.39], [6.58, 5.996, 5.774], [1.726, 0.815, 5.112], [3.872, 8.388, 9.991], [4.114, 5.325, 6.708], [0.811, 6.047, 8.401], [7.326, 1.817, 5.436], [7.042, 8.548, 11.419], [4.856, 6.547, 15.28], [3.84, 8.905, 11.568], [4.976, 5.829, 16.685], [1.43, 6.865, 7.149], [5.209, 3.182, 12.432], [1.761, 5.754, 5.998], [8.218, 3.34, 11.075], [0.838, 5.777, 11.846], [8.563, 4.352, 5.166], [7.728, 7.468, 12.332], [5.712, 1.647, 7.55], [4.391, 9.63, 7.69], [5.797, 2.002, 5.979], [7.493, 10.118, 11.571], [2.737, 7.598, 7.779], [9.898, 2.016, 5.47], [7.795, 2.468, 21.788], [9.269, 9.467, 23.172], [8.798, 7.469, 16.478], [9.27, 2.467, 23.173], [1.431, 7.717, 22.069], [10.014, 1.872, 14.461], [0.064, 4.215, 23.54], [2.544, 5.967, 21.785], [6.381, 2.196, 17.856], [5.265, 5.969, 21.591], [8.123, 0.718, 23.601], [2.872, 4.217, 23.599], [7.793, 5.97, 21.789], [8.549, 1.207, 16.537], [5.139, 2.442, 19.45], [7.689, 7.73, 18.279], [0.064, 7.718, 23.543], [8.545, 5.719, 18.632], [5.264, 9.467, 21.592], [5.194, 9.488, 19.431], [2.914, 8.041, 12.485], [-0.249, 6.144, 19.576], [0.018, 2.466, 21.585], [5.313, 0.717, 23.548], [2.547, 2.467, 21.784], [8.124, 7.719, 23.601], [4.018, 2.466, 23.175], [9.012, 9.501, 17.913], [6.682, 0.718, 22.076], [2.871, 0.718, 23.598], [5.607, 4.32, 16.61], [9.17, 7.85, 19.744], [6.683, 4.218, 22.075], [6.435, 4.025, 19.783], [10.044, 9.039, 16.106], [-0.095, 9.481, 19.482], [0.015, 9.466, 21.586], [0.87, 5.982, 17.95], [0.016, 5.968, 21.586], [8.125, 4.22, 23.6], [2.035, 4.258, 17.828], [6.68, 7.718, 22.078], [1.434, 4.215, 22.069], [1.265, 0.663, 19.91], [9.824, 2.721, 16.292], [2.601, 0.512, 18.016], [0.964, 2.155, 17.716], [4.015, 9.467, 23.176], [1.206, 7.759, 19.807], [6.496, 9.627, 17.861], [0.934, 4.179, 19.754], [7.224, 4.283, 17.902], [1.432, 0.718, 22.069], [9.269, 5.968, 23.172], [1.001, 4.129, 16.082], [5.313, 4.216, 23.545], [3.447, 0.853, 16.359], [4.016, 5.966, 23.175], [5.268, 2.466, 21.591], [7.819, 0.748, 18.343], [9.23, 0.685, 19.78], [6.444, 7.947, 19.915], [2.871, 7.717, 23.597], [3.56, 8.991, 18.306], [0.064, 0.718, 23.54], [6.457, 0.706, 19.976], [9.826, 6.272, 14.2], [8.936, 2.937, 18.424], [-0.025, 2.292, 19.527], [2.543, 9.467, 21.785], [7.792, 9.468, 21.788], [5.312, 7.717, 23.55], [7.192, 5.76, 14.143], [2.139, 7.658, 17.727], [4.015, 0.707, 19.434], [2.971, 5.343, 9.901], [6.223, 6.415, 17.623], [1.022, 9.612, 17.684], [5.172, 5.869, 10.333], [6.018, 0.696, 15.454], [8.617, 4.298, 16.176], [3.471, 3.125, 18.582], [2.714, 5.764, 13.718], [1.004, 7.643, 16.023], [2.429, 1.531, 13.996], [3.436, 5.816, 17.402], [0.641, 10.031, 14.503], [-0.069, 7.872, 12.373], [10.161, 5.926, 15.963]]}, "run_times": ["melt and quench of 2 cells with the learned potential PET-MAD, 64 runs (161 atoms): 2,143 to 4,355 s each on 4 vCPUs (AMD EPYC, Intel Xeon).", "r²SCAN relaxation, 127 runs (161 atoms): 105 to 1,159 s each on 16 vCPUs (AMD EPYC, Intel Xeon).", "HSE06 single point, 4 runs (161 atoms): 403 to 1,160 s each on 16 vCPUs (AMD EPYC, Intel Xeon)."]}